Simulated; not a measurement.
{"formula": "Na2Ca3B5O8(SO4)2(OH)2Cl", "space_group": "C2/c", "property": "point defect", "of": {"defect": "F on O's site", "site": ["O", "8f", 0.154, 0.1425, 0.2725]}, "method": {"name": "r²SCAN supercell at one k-point, searched from several starting structures in PBEsol, corrected for its size, and set against HSE06's band edges", "program": "VASP 6.6.1, with our DFT code for the band edges and the permittivity, and pydefect 0.10.1 for the correction"}, "notes": ["The remaining notes are on the crystal's structure and ground state.", "The gap in r²SCAN is typically 20 to 30% too narrow, by our tests."], "values": {"host_band_gap_eV": 7.51, "stable_charges": [1, -1], "transition_levels": [{"charges": "+1/-1", "above_valence_band_eV": 5.15, "below_conduction_band_eV": 2.36}], "formation_energy_with_fermi_level_at_valence_band_top_eV": {"+1": -1.63, "-1": 8.68}, "formation_energy_with_fermi_level_in_mid_gap_eV": 2.13, "growth_for_these_energies": {"favours_the_defect": "most", "chemical_potentials_from_elements_at_0_K_eV": {"F": -3.42, "O": -1.81}, "in_equilibrium_with": ["H₂ gas at 1000 K and 1 bar", "solid NaCl from the Materials Project", "solid CaSO₄ from the Materials Project", "solid Ca₂B₈O₁₃(OH)₂ from the Materials Project", "solid Na₂Ca(SO₄)₂ from the Materials Project", "solid CaF₂ from the Materials Project", "solid NaB₃O₃(OH)₄ from the Materials Project"]}}, "structure": {"cell": {"a": 10.088, "b": 7.825, "c": 18.704, "beta": 92.82}, "sites": [["Na", "8f", 0.157, 0.2775, 0.0764], ["Ca", "4e", 0, 0.3928, 0.25], ["Ca", "8f", 0.0879, 0.2595, 0.5975], ["H", "8f", 0.1523, 0.0551, 0.423], ["B", "4e", 0, 0.8067, 0.25], ["B", "8f", 0.1658, 0.0137, 0.8175], ["B", "8f", 0.2397, 0.2694, 0.7496], ["S", "8f", 0.1376, 0.477, 0.4223], ["Cl", "4a", 0, 0, 0], ["O", "8f", 0.0128, 0.4548, 0.3759], ["O", "8f", 0.0397, 0.1017, 0.8151], ["O", "8f", 0.1105, 0.3114, 0.7297], ["O", "8f", 0.1352, 0.345, 0.9499], ["O", "8f", 0.1383, 0.3542, 0.4809], ["O", "8f", 0.154, 0.1425, 0.2725], ["O", "8f", 0.22, 0.0338, 0.3891], ["O", "8f", 0.2291, 0.3709, 0.2096], ["O", "8f", 0.2471, 0.0446, 0.6223]], "relaxed_in": "r²SCAN", "starting_structure": "a calculated one from the Materials Project"}, "ground_state": {"method": "r²SCAN", "program": "our DFT code", "energy_above_hull_meV_per_atom": 0, "magnetic_order": "none"}, "notes_on_the_results": {"notes": ["Charges from +1 to −1 were calculated, in a supercell of 198 atoms whose images lie 10.1 Å apart. There, at one mean-value k-point, away from Γ, VASP relaxed 14 defect structures with PBEsol, and then, with r²SCAN, the best at each charge that the defect held. A relaxation stops, often at its first step in the second functional, once it is predicted to gain under 4 meV more in the first or 8 meV in the second, and that gain is counted. One that runs out of steps may have up to 50 meV left. The size correction (after Kumagai and Oba) uses a static permittivity of 6.8 to 7.9 by axis. Of three sites it is on the one that is lowest at a charge of +1, by 0.05 and 0.76 eV in PBEsol. Its other charges were started only there, and on another site its levels may differ. Of the nine sites that O has, only three were calculated.", "Aligned by the mean electrostatic potential, HSE06's valence-band top lies 0.85 eV below r²SCAN's, and its conduction-band bottom 0.30 eV above r²SCAN's, whose gap is 6.36 eV with the supercell's settings. Unless it is said below, a deep level stays put while those edges move, so its depth changes by that edge's shift.", "The level (+1/−1) takes more than one electron at once (negative U), and there the charge 0 lies 1.45 eV higher.", "At a charge of +1, it has 1 B at 1.37 Å, where O had 2 B at 1.36 to 1.49 Å (of which 1 B is now 2.24 Å away). At a charge of −1, it has 1 H at 1.64 Å, 1 Na at 2.12 Å and 1 Ca at 2.15 Å, where O had 2 B at 1.36 to 1.49 Å (of which 2 B are now 2.68 to 3.24 Å away), and lies 2.3 Å off the site, and one H atom has moved 0.8 Å towards the defect's site.", "With the Fermi level at the valence-band top, the formation energy is 4.97 eV at a charge of 0. By these runs that charge is never stable.", "Cl₂, F₂, H₂ and O₂ are taken as no richer than at 1000 K and 1 bar, and all else is at 0 K. With the Fermi level less than 1.63 eV above the valence-band top its energy is below zero, so it would form until it had pushed the Fermi level back.", "At a charge of −1 it has moved so far that it is really an interstitial beside a vacancy. Only the nearest neighbours are listed, so longer bonds may be left out. HSE06 often makes so wide a gap too narrow, by a few tenths of an eV or, in the widest, by over 2 eV, so levels may lie further from one edge or both than is given, and one just inside the true gap may be missed. The edges' error also passes into the formation energies of charged states, and of those with a shallow or localised carrier."], "on_the_method": {"known_error": "Twenty donors' levels were 0.15 eV from measured ones on average, but the seven deeper than 0.1 eV were 0.4 off and the worst 1.4; formation energies were 0.5 eV off for Schottky and Frenkel pairs, nearly all in halides, and a like calculation of neutral oxygen vacancies was 0.8 eV off."}}, "run_times": {"this_property": ["Our DFT code, r²SCAN single point (66 atoms, 16 k-points): 10 s on 16 vCPUs (AMD EPYC).", "Our DFT code, HSE06 single point with band energies (66 atoms, 9 k-points, bands at 1 k-point): 3.3 min on 16 vCPUs (AMD EPYC).", "Our DFT code, r²SCAN single point with band energies (66 atoms, 30 k-points, bands at 4 k-points): 13 s on 16 vCPUs (AMD EPYC).", "Our DFT code, r²SCAN DFPT Γ-point phonons, permittivity and Born charges with their ground state (66 atoms, 16 k-points, further k-points of its own for the field's response): 4.1 min on 16 vCPUs (AMD EPYC).", "pydefect, finite-size charge corrections, 13 runs: 2 to 4 s each on 4 vCPUs, summing to 41 s.", "Its runs, timed or not, include those on the perfect crystal, and any on an element, but not those behind its hull of competing phases."]}}